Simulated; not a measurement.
{"formula": "V4InGaN2", "space_group": "P-6m2", "property": "altermagnetism and spin splitting", "method": {"name": "r²SCAN", "program": "dft", "known_error": "Its classing of a given order agreed with a second analysis for all 137 antiferromagnets in our tests, so it is as sure as the calculated order and structure."}, "notes": ["In the calculated order, spins are opposed in all of the V1–V2 pairs at 2.67 Å and in none of the V1–V1 pairs at 3.01 Å. An element's sites are numbered as they come in the structure. The real crystal's pattern can be another.", "The remaining notes are on the crystal's structure and ground state.", "r²SCAN can give a metal moments that are too large, or that the real one lacks, and can choose the wrong order."], "caution": "Some of these results are doubtful; see the notes after them.", "values": {"is_altermagnet": false, "largest_spin_moment_within_a_sphere_μB": 0.98, "best_other_order_less_best_altermagnet_meV_per_magnetic_atom": -3.0}, "structure": {"cell": {"a": 3.012, "c": 12.899}, "sites": [["V", "2g", 0, 0, 0.3395], ["V", "2h", "1/3", "2/3", 0.182], ["In", "1a", 0, 0, 0], ["Ga", "1d", "1/3", "2/3", 0.5], ["N", "2i", "2/3", "1/3", 0.2592]], "relaxed_in": "r²SCAN", "starting_structure": "a calculated one from the Open Quantum Materials Database"}, "ground_state": {"method": "r²SCAN", "program": "dft", "energy_above_hull_meV_per_atom": 65, "magnetic_order": "antiferromagnetic", "kind_of_order_is_decided_in_this_method": false}, "notes_on_the_results": {"notes": ["It isn't an altermagnet, since a translation takes one spin's atoms to the other's, which makes the two spins' bands the same at every k-point. Of the orders that were searched, the best altermagnet lies within 4 meV per V of it, which is too close to rank. That compares the best order of each sort on the structure and k-points of the search's rougher runs, and so leaves out what each gains by relaxing. The two oppose about the same shares of the near pairs of spins, so a list of orders by those shares may show them as one.", "The remaining notes are on the crystal's structure and ground state.", "The magnetic order is undecided, since the lowest states are too close to rank with confidence."]}}